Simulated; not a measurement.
{"formula": "Y2Fe3Ga9", "space_group": "Cmcm", "property": "orbital make-up of the electronic states", "method": {"name": "r²SCAN, with Löwdin's projections of the states", "program": "our DFT code", "known_error": "In our tests on 61 crystals, our DFT code and VASP agreed within 0.05 eV on a centre and 1 point on a share nine times in ten, but another choice of orbitals often changes a share by 10 to 60% of itself, and typically moves a centre by 0.1 eV, or by 0.3 for an early metal's d and 0.7 for a metal's p."}, "notes": ["Our DFT code projects the states on free atoms' orbitals, made orthogonal by Löwdin's method, and our own script averages over energy, so counts and shares are approximate.", "A shell's centre is the mean energy of the middle 80% of its filled states, over all its element's atoms, and its marks are the means around their 10% and 90% points. Its count includes its share of the bonds, so a formally empty shell has one too.", "Energies are from the Fermi level, and states are counted down to −12 eV, or −17 for Y 4d, Ga 4s and Ga 4p. A shell may have gaps between its marks, so its centre is a mean and needn't be a level. Weight in a distant band can pull a mark far out, and the centre too.", "Densities of states are of both spins, and are converged to about 5%, except beside narrow peaks and in dips. Those at the Fermi level are averaged over about 0.1 eV, so beside a steep edge they take in its tail.", "The rest of the states lies in shells that aren't named, such as most elements' outer s, or in no orbital, as between the atoms. Most metals' empty p shells aren't projected on, so their neighbours' counts and shares take in part of that weight.", "The d shell of Y is wide enough to take in part of the neighbours' states, so its weight in the filled states and at the Fermi level can be too high.", "The remaining notes are on the crystal's structure and ground state.", "r²SCAN puts the magnetic metals Cr, Fe and Co too low in energy beside many of their compounds, so one that has been made can seem unstable, most of all where that element is among its competing phases.", "r²SCAN can give a metal moments that are too large, or that the real one lacks, and can choose the wrong order."], "values": {"filled_shells": {"Y 4d": {"electrons_per_atom": 2.3, "centre_eV": -2.66, "lower_mark_eV": -7.1, "upper_mark_eV": -0.5}, "Fe 3d": {"electrons_per_atom": 6.8, "centre_eV": -2.24, "lower_mark_eV": -4.0, "upper_mark_eV": -0.5}, "Ga 4s": {"electrons_per_atom": 1.1, "centre_eV": -6.69, "lower_mark_eV": -10.2, "upper_mark_eV": -2.5}, "Ga 4p": {"electrons_per_atom": 2.2, "centre_eV": -3.71, "lower_mark_eV": -8.6, "upper_mark_eV": -0.9}}, "states_at_the_fermi_level_per_eV_per_atom": 0.38, "mean_states_per_eV_per_atom_in_ranges_from_the_fermi_level": {"−1.5 to 0 eV": 0.6, "−0.3 to 0 eV": 0.4, "0 to 0.3 eV": 0.32, "0 to 1.5 eV": 0.44}, "shares_at_the_fermi_level_percent": {"Fe 3d": 49, "Ga 4p": 26, "Y 4d": 17, "Ga 4s": 4, "the rest": 4}, "states_at_the_fermi_level_per_eV_per_atom_of_its_element": {"Y 4d": 0.46, "Fe 3d": 0.87, "Ga 4s": 0.022, "Ga 4p": 0.16}}, "structure": {"cell": {"a": 12.45, "b": 7.529, "c": 9.674}, "sites": [["Y", "8g", 0.1602, 0.1571, 0.25], ["Fe", "4a", 0, 0, 0], ["Fe", "8e", 0.3243, 0, 0], ["Ga", "4c", 0, 0.8633, 0.25], ["Ga", "8f", 0, 0.3397, 0.0627], ["Ga", "8g", 0.108, 0.5545, 0.25], ["Ga", "16h", 0.1648, 0.1782, 0.5721]], "relaxed_in": "r²SCAN", "starting_structure": "a guess, made by putting other elements into another crystal's structure, and relaxing or resizing it with learned potentials"}, "ground_state": {"method": "r²SCAN", "program": "our DFT code", "energy_above_hull_meV_per_atom": 50, "magnetic_order": "antiferromagnetic"}, "notes_on_the_results": {"notes": ["Within 1.5 eV of the Fermi level the density of states, per eV and atom and averaged over about 0.1 eV, is highest (0.75) at −0.65 eV. Within 1.5 eV of the Fermi level it is lowest (0.26) at +0.25 eV."]}, "run_times": {"this_property": ["Our DFT code, r²SCAN single point with density of states (56 atoms, 60 k-points, 378-point k-mesh for the density of states, spin-polarised): 17 min on 16 vCPUs (Intel Xeon)."]}}